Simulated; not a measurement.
{"formula": "Sc4Co2NiIr", "space_group": "R-3m", "property": "orbital make-up of the electronic states", "method": {"name": "r²SCAN, with Löwdin's projections of the states", "program": "our DFT code", "known_error": "In our tests on 61 crystals, our DFT code and VASP agreed within 0.05 eV on a centre and 1 point on a share nine times in ten, but another choice of orbitals often changes a share by 10 to 60% of itself, and typically moves a centre by 0.1 eV, or by 0.3 for an early metal's d and 0.7 for a metal's p."}, "notes": ["Our DFT code projects the states on free atoms' orbitals, made orthogonal by Löwdin's method, and our own script averages over energy, so counts and shares are approximate.", "A shell's centre is the mean energy of the middle 80% of its filled states, over all its element's atoms, and its marks are the means around their 10% and 90% points. Its count includes its share of the bonds, so a formally empty shell has one too.", "Energies are from the Fermi level, and states are counted down to −12 eV, or −17 for Sc 3d. A shell may have gaps between its marks, so its centre is a mean and needn't be a level. Weight in a distant band can pull a mark far out, and the centre too.", "Densities of states are of both spins, and are converged to about 5%, except beside narrow peaks and in dips. Those at the Fermi level are averaged over about 0.1 eV, so beside a steep edge they take in its tail.", "The rest of the states lies in shells that aren't named, such as most elements' outer s, or in no orbital, as between the atoms. Most metals' empty p shells aren't projected on, so their neighbours' counts and shares take in part of that weight.", "The d shell of Sc is wide enough to take in part of the neighbours' states, so its weight in the filled states and at the Fermi level can be too high.", "These states are calculated without spin–orbit coupling, which would split Ir 5d.", "The remaining notes are on the crystal's structure and ground state.", "r²SCAN puts the magnetic metals Cr, Fe and Co too low in energy beside many of their compounds, so one that has been made can seem unstable, most of all where that element is among its competing phases.", "r²SCAN can give a metal moments that are too large, or that the real one lacks, and can choose the wrong order."], "caution": "The crystal's structure or ground state is in some doubt; see the notes after the results.", "values": {"filled_shells": {"Sc 3d": {"electrons_per_atom": 2.0, "centre_eV": -2.1, "lower_mark_eV": -3.9, "upper_mark_eV": -0.5}, "Co 3d": {"electrons_per_atom": 7.9, "centre_eV": -1.82, "lower_mark_eV": -3.2, "upper_mark_eV": -1.0}, "Ni 3d": {"electrons_per_atom": 8.8, "centre_eV": -2.32, "lower_mark_eV": -3.1, "upper_mark_eV": -1.5}, "Ir 5d": {"electrons_per_atom": 8.1, "centre_eV": -2.94, "lower_mark_eV": -3.9, "upper_mark_eV": -1.6}}, "states_at_the_fermi_level_per_eV_per_atom": 0.35, "mean_states_per_eV_per_atom_in_ranges_from_the_fermi_level": {"−1.5 to 0 eV": 1.03, "−0.3 to 0 eV": 0.38, "0 to 0.3 eV": 0.33, "0 to 1.5 eV": 0.56}, "shares_at_the_fermi_level_percent": {"Sc 3d": 45, "Co 3d": 10, "Ni 3d": 5, "Ir 5d": 4, "the rest": 36}, "states_at_the_fermi_level_per_eV_per_atom_of_its_element": {"Sc 3d": 0.31, "Co 3d": 0.14, "Ni 3d": 0.14, "Ir 5d": 0.11}}, "structure": {"cell": {"a": 4.488, "c": 21.999}, "sites": [["Sc", "6c", 0, 0, 0.1248], ["Sc", "6c", 0, 0, 0.3749], ["Co", "6c", 0, 0, 0.2503], ["Ni", "3a", 0, 0, 0], ["Ir", "3b", 0, 0, 0.5]], "relaxed_in": "r²SCAN", "starting_structure": "a calculated one from the Alexandria database"}, "ground_state": {"method": "r²SCAN", "program": "our DFT code", "energy_above_hull_meV_per_atom": 9, "magnetic_order": "ferromagnetic", "kind_of_order_is_decided_in_this_method": false}, "notes_on_the_results": {"notes": ["Within 1.5 eV of the Fermi level the density of states, per eV and atom and averaged over about 0.1 eV, is highest (2.12) at −1.20 eV. It stays above half of that from −1.43 to −0.83 eV. Within 1.5 eV of the Fermi level it is lowest (0.30) at +0.40 eV.", "The remaining notes are on the crystal's structure and ground state.", "The magnetic order is undecided, since the lowest states are too close to rank with confidence."]}, "run_times": {"this_property": ["Our DFT code, r²SCAN single point with density of states (8 atoms, 9×9×9 k-mesh, 17×17×17 k-mesh for the density of states, spin-polarised): 60 s on 16 vCPUs (AMD EPYC)."]}}